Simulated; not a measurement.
{"formula": "EuIrIn4", "space_group": "Cmcm", "property": "electric field gradients and quadrupole couplings", "method": {"name": "r²SCAN", "program": "dft", "known_error": "These runs use the DFT code's usual PAW data, as the ground state did."}, "notes": ["The gradients are for atoms at rest. Vzz is the tensor's principal value of largest size. A coupling is the size of eQVzz/h, for the isotope's tabulated quadrupole moment Q (Stone, IAEA, INDC(NDS)-0833, 2021). A site's number counts its element's sites in the structure's order.", "Spin–orbit coupling is left out, which can move the gradients at and beside Eu, Ir and In. In our tests it moved some heavy elements' by next to nothing, and Bi's in Bi₂Se₃ by over half.", "We haven't compared a gradient at Eu with measurement, so the known error doesn't cover it.", "The gradients are those of the magnetic state, whose order, uneven filling of the orbitals or slight distortion can give a site a gradient or an asymmetry that the structure's symmetry forbids. Where it makes a site's atoms differ, the largest is given. An NQR line leaves out the hyperfine field of that order, which would split it.", "The remaining notes are on the crystal's structure and ground state.", "A real form can lie above another if it is made at high pressure or temperature. DFT can also misrank two forms, as r²SCAN puts rutile above anatase, and hcp Co above bcc.", "r²SCAN puts Eu's filled 4f levels too high, which narrows the gap of a compound of divalent Eu or closes it, and its volume can be 5% too small.", "r²SCAN can choose the wrong magnetic order in a metal."], "caution": "Some of these results are doubtful; see the notes after them.", "values": {"sites": {"Eu": {"Vzz_1e21_V_per_m2": 10.5, "asymmetry": 0.11, "isotope": "151Eu", "quadrupole_coupling_size_MHz": 229, "highest_NQR_line_MHz": 68.5}, "Ir": {"Vzz_1e21_V_per_m2": -7.33, "asymmetry": 0.94, "Vzz_axis": "along b (towards a neighbouring In)", "isotope": "191Ir", "quadrupole_coupling_size_MHz": 145, "highest_NQR_line_MHz": 82.3}, "In1": {"Vzz_1e21_V_per_m2": -8.66, "asymmetry": 0.95, "isotope": "115In", "quadrupole_coupling_size_MHz": 162, "highest_NQR_line_MHz": 24.9}, "In2": {"Vzz_1e21_V_per_m2": -21.3, "asymmetry": 0.08, "isotope": "115In", "quadrupole_coupling_size_MHz": 398, "highest_NQR_line_MHz": 66.3}, "In3": {"Vzz_1e21_V_per_m2": 10.7, "asymmetry": 0.65, "isotope": "115In", "quadrupole_coupling_size_MHz": 200, "highest_NQR_line_MHz": 32.2}}}, "structure": {"cell": {"a": 4.493, "b": 17.055, "c": 7.422}, "sites": [["Eu", "4c", 0, 0.3744, 0.25], ["Ir", "4c", 0, 0.7253, 0.25], ["In", "4a", 0, 0, 0], ["In", "4c", 0, 0.5693, 0.25], ["In", "8f", 0, 0.1853, 0.0483]], "relaxed_in": "r²SCAN", "starting_structure": "a measured one from the Crystallography Open Database"}, "ground_state": {"method": "r²SCAN", "program": "dft", "energy_above_hull_meV_per_atom": 12, "magnetic_order": "antiferromagnetic"}, "notes_on_the_results": {"notes": ["By Löwdin's projections in the DFT code, Ir's d orbitals hold 8.23 electrons, and dxy + dx²−y² − (dxz + dyz)/2 − dz² is +0.03, with z along the axis of Vzz. These counts move charge from anions to cations, so they compare only between sites with like neighbours, and to about 0.03 electron. A positive imbalance makes Vzz more positive, but uneven p orbitals, which aren't counted, often outweigh it.", "The gradient at Ir is less sure than the known error says.", "At Eu, In1, In2 and In3, a coarser mesh of k-points may change the gradient by up to a quarter, or by 0.04 × 10²¹ V/m² where it is small.", "Where the asymmetry is near 1, Vzz's sign and axis say little.", "The remaining notes are on the crystal's structure and ground state.", "Another structure of this formula, one built by analogy with a form of CaIrIn₄, in space group Pmma, lies 7 meV per atom below the crystal.", "Spin–orbit coupling takes the ground state's density of states at the Fermi level from 0.50 to 0.66 per eV per atom. So large a change may come from a sharp peak, and is then unreliable."]}, "run_times": {"this_property": ["r²SCAN single point with electric field gradients (24 atoms, 336 k-points, spin-polarised): 7.1 min on 16 vCPUs (Intel Xeon).", "r²SCAN single point with electric field gradients on a coarser k-mesh as a check (24 atoms, 168 k-points, spin-polarised): 1.9 min on 16 vCPUs (Intel Xeon).", "r²SCAN single point (24 atoms, 200 k-points, spin-polarised): 2.5 min on 16 vCPUs (AMD EPYC).", "Together these used 3.1 vCPU-hours."]}}